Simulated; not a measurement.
{"formula": "NaBiTeS", "space_group": "R3m", "property": "refractive index and optical absorption", "method": {"name": "r²SCAN+rVV10 by independent particles, moved to HSE06's gap, without excitons, local fields, phonons or spin–orbit coupling", "program": "dft", "known_error": "In our test on PbTe, whose gap spin–orbit coupling nearly closes, this method falsely made it a solar cell of 28% efficiency."}, "notes": ["If p, d or f levels of Bi and Te form a band edge, spin–orbit coupling mixes them, which can shrink the spread between polarisations.", "The onsets share the error of HSE06's gap. In our tests on 56 compounds of Tl, Pb or Bi, HSE06 without spin–orbit coupling missed the measured gap by 0.5 eV on average, and was usually too wide.", "Coordinates of k are in the reciprocal axes of the conventional cell.", "The remaining notes are on the crystal's structure and ground state.", "Without spin–orbit coupling, the gap in r²SCAN+rVV10 of a compound of Pb, Bi or Po can be far wider than the real one, as it is in PbTe and Bi₂Te₃.", "With spin–orbit coupling a gap in r²SCAN+rVV10 is usually too narrow, so it needn't be nearer the real one than the gap without."], "caution": "Some of these results are doubtful; see the notes after them.", "values": {"refractive_index_at_long_wavelengths": 3.28, "electronic_permittivity": 10.7, "refractive_index_at_589_nm": 4.17, "refractive_index_at_589_nm_by_polarisation": {"across c": 4.43, "along c": 3.59}, "birefringence_at_long_wavelengths": 0.32, "birefringence_at_589_nm": 0.845, "abbe_number": null, "onset_of_direct_absorption_at_1_per_μm_eV": 2.13, "onset_above_band_gap_eV": 0.12, "onset_of_direct_absorption_at_10_per_μm_eV": 2.41, "direct_absorption_at_589_nm_per_μm": 0, "efficiency_of_an_ideal_solar_cell_0.5_μm_thick_by_direct_absorption_percent": 18.5}, "structure": {"cell": {"a": 4.234, "c": 21.397}, "sites": [["Na", "3a", 0, 0, 0], ["Bi", "3a", 0, 0, 0.4776], ["Te", "3a", 0, 0, 0.232], ["S", "3a", 0, 0, 0.7382]], "relaxed_in": "r²SCAN+rVV10", "starting_structure": "a calculated one from the Open Quantum Materials Database"}, "ground_state": {"method": "r²SCAN+rVV10", "program": "dft", "energy_above_hull_meV_per_atom": 20, "magnetic_order": "none"}, "notes_on_the_results": {"notes": ["Spin–orbit coupling takes much of HSE06's gap, so this spectrum, which lacks it, may be far from the real one.", "Every transition is moved up by 0.25 eV, which makes the least direct gap 2.12 eV, as in HSE06. The band gap in HSE06 is 2.02 eV, and without phonons nothing is absorbed between the two.", "The transition across r²SCAN+rVV10's least direct gap, at the zone-boundary point k = (0, 0, 1.5), is allowed: its Kane energy 2|p|²/m is 8.86 eV, as a mean over polarisations (13 across c and 0.00 along c). That is summed over the 2 transitions within about 0.03 eV of the lowest.", "Some polarisation reaches 1 per μm at 2.12 eV, and at 2.26 eV all of them do, a spread of 0.14 eV. By axis, it is first reached at 2.12 eV across c and 2.26 eV along c.", "Up to 9 eV, the mean ε₂, smoothed by 0.1 eV, has peaks of 27 at 3.5 eV, 20 at 4.3 eV and 4.2 at 8.1 eV.", "The mean index rises by 1.0073 from 656 to 486 nm, for an Abbe number of 3.2, which doesn't count, since the crystal absorbs at or near those wavelengths.", "Sunlight (AM1.5G) offers 14.2 mA/cm² above the band gap of 2.02 eV, of which a film 500 nm thick on a mirror, with no reflection at its front, absorbs 11.8 by direct transitions. With only the radiative loss of a perfect absorber with that gap, a film's efficiency would be 18.5%.", "Spin–orbit coupling, which is left out, narrows the least direct gap by 1.04 eV, and may move the onsets by as much. The absorption at 589 nm could then be much stronger. A solar cell's efficiency could be far from this one."]}, "run_times": {"this_property": ["HSE06 single point with band energies, 2 runs (4 atoms, 108 k-points): 14 s (bands at 4 k-points) and 14 s (bands at 1 k-point) on 16 vCPUs (Intel Xeon).", "r²SCAN+rVV10 single point with independent-particle optics (4 atoms, 196 k-points, 44 bands, k·p interpolation between the k-points): 20 s on 4 vCPUs (Intel Xeon).", "r²SCAN+rVV10 single point with independent-particle optics (4 atoms, 196 k-points, 1 k-point for the optics, 9 empty bands): 35 s on 4 vCPUs (Intel Xeon).", "Together these used 11 vCPU-minutes."]}}